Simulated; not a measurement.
{"formula": "Y4CuIn", "space_group": "C2/c", "property": "electric field gradients and quadrupole couplings", "method": {"name": "r²SCAN", "program": "dft", "known_error": "In our tests on 74 crystals, none a known magnet or with a U, 83 quadrupole couplings lay typically 10% from the measured ones, but small ones can be far off, and in four salts with nearly degenerate d orbitals Fe's Mössbauer splittings were mostly 1.6 to 3 times too large."}, "notes": ["The gradients are for atoms at rest. Vzz is the tensor's principal value of largest size. A coupling is the size of eQVzz/h, for the isotope's tabulated quadrupole moment Q (Stone, IAEA, INDC(NDS)-0833, 2021). A site's number counts its element's sites in the structure's order.", "Spin–orbit coupling is left out, which can move the gradients at and beside In. In our tests it moved some heavy elements' by next to nothing, and Bi's in Bi₂Se₃ by over half.", "The gradients are those of the magnetic state, whose order, uneven filling of the orbitals or slight distortion can give a site a gradient or an asymmetry that the structure's symmetry forbids. Where it makes a site's atoms differ, the largest is given. An NQR line leaves out the hyperfine field of that order, which would split it."], "caution": "Some of these results are doubtful; see the notes after them.", "structure": {"cell": {"a": 8.758, "b": 12.705, "c": 6.291, "beta": 107.31}, "sites": [["Y", "8f", 0.1095, 0.168, 0.0483], ["Y", "8f", 0.2067, 0.4138, 0.3978], ["Cu", "4e", 0, 0.001, 0.25], ["In", "4e", 0, 0.6242, 0.25]], "relaxed_in": "r²SCAN", "starting_structure": "a calculated one from the Alexandria database"}, "values": {"sites": {"Y1": {"Vzz_1e21_V_per_m2": 3.05, "asymmetry": 0.73}, "Y2": {"Vzz_1e21_V_per_m2": -3.91, "asymmetry": 0.69}, "Cu": {"Vzz_1e21_V_per_m2": -4.41, "asymmetry": 0.09, "Vzz_axis": "at 69° to its shortest bond (to Y)", "isotope": "63Cu", "quadrupole_coupling_size_MHz": 23.5, "highest_NQR_line_MHz": 11.8}, "In": {"Vzz_1e21_V_per_m2": -7.96, "asymmetry": 0.93, "isotope": "115In", "quadrupole_coupling_size_MHz": 149, "highest_NQR_line_MHz": 22.9}}}, "ground_state": {"method": "r²SCAN", "program": "dft", "energy_above_hull_meV_per_atom": 92, "magnetic_order": "ferromagnetic", "kind_of_order_is_decided_in_this_method": false}, "notes_on_the_results": {"notes": ["By Löwdin's projections, Cu's d orbitals hold 9.65 electrons, and dxy + dx²−y² − (dxz + dyz)/2 − dz² is 0.00, with z along the axis of Vzz. These counts move charge from anions to cations, so they compare only between sites with like neighbours, and to about 0.03 electron. A positive imbalance makes Vzz more positive, but uneven p orbitals, which aren't counted, often outweigh it.", "At Y1, Y2 and In, a coarser mesh of k-points may change the gradient by up to a quarter, or by 0.04 × 10²¹ V/m² where it is small.", "Where the asymmetry is near 1, Vzz's sign and axis say little.", "The remaining notes are on the crystal's structure and ground state.", "The magnetic order is undecided, since a rougher run with opposed spins, which are slight within the atomic spheres, ended near or below parallel spins and wasn't followed up. DFT often gives a metal weak moments that the real one lacks, so this one's may not be real."]}, "run_times": {"this_property": ["r²SCAN single point with electric field gradients (12 atoms, 640 k-points, spin-polarised): 3.0 min on 32 vCPUs (Intel Xeon).", "r²SCAN single point with electric field gradients (12 atoms, 270 k-points, spin-polarised): 56 s on 16 vCPUs (AMD EPYC).", "r²SCAN single point (12 atoms, 270 k-points, spin-polarised): 71 s on 16 vCPUs (AMD EPYC).", "Together these used 2.2 vCPU-hours."]}}